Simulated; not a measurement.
{"material": "amorphous SiO₂/largely crystalline HfO₂ with an oxide layer of 50% Tc and 50% Yb", "family": "dipole layers between amorphous silica and largely crystalline hafnia", "design": {"dopant": "Tc", "codopant": "Yb", "share": 50}, "added_cations_1e14_per_cm2": {"Tc": 3.63, "Yb": 3.63}, "method": "Learned potentials made this structure. NEP89 quenched the two films, and PET-MAD relaxed them, and then, with every mass set to 25 u, melted the middle of the stack at 5000 K, held it at 3200 K for 4.5 ps, cooled it to 1400 K in 9 ps and then to 100 K, and relaxed it. r²SCAN in VASP at 420 eV (PAW, Γ point, dipole correction) then relaxed it for up to 12 steps, towards 0.12 eV/Å. Atoms tagged 0 stayed where the potentials put them, and those tagged 2 moved as one body. A threshold shift is the vacuum step of a blank, which is the same stack with a layer of HfO₂, less this stack's. The learned potential is poor for open 4f shells, so it melted Lu in place of Yb, and only the DFT relaxation tells the two apart. There Yb is trivalent, with its 4f electrons held in the core, so their levels are left out of the gap. In trials with Tc alone, no chain of bonds joined the silica to the hafnia in 8 of 11 cells. The shift of such a cell is that of two separate faces with the oxide between them, and not of a bonded gate stack. Our DFT code has no PAW file of Eu, Gd or Yb with 4f in the core, so VASP calculated these cells. The undoped ones are our DFT code's.", "check_against_measurements": "This method missed its check: for six elements, differences between mean shifts were 0.32 V off, where 0.25 was allowed and predicting no change gives 0.44. That supports a large change's direction, and not its size. The other quantities are unchecked. No measured shift was compared for Tc. No measured shift was compared for Yb.", "limits": "There is no silicon channel, gate metal or fixed charge, and the layer was put at the interface by hand. The potentials have no explicit long-range electrostatics. PET-MAD's energies favour large dipoles more than r²SCAN's do, so it probably exaggerates differences between layers. The slab's free faces can set its gap. The melt's height is fixed by an assumed volume for each oxide, which the added thickness mostly repeats.", "note": "This is one small glass. Its step scatters from glass to glass by 0.6 to 1.2 V, depending on the layer, so only the mean of many is a prediction. A state's shares are of its weight inside VASP's PAW spheres, and another division would give other shares.", "zero_of_the_shifts": "The blank only adds HfO₂ to HfO₂, which should shift nothing, yet its vacuum step lies 0.26 ± 0.05 V from that of the stack with no layer, for an unknown cause. So the zero of these shifts is unsure by about that much, and those from the blank were mostly more negative than the measured ones.", "r2SCAN": {"vacuum_step_hafnia_less_silica_eV": -1.116, "slab_gap_eV": 1.815, "highest_filled_state_shares": {"Si": 0.0, "O": 0.92, "Hf": 0.07, "Tc": 0.01, "Yb": 0.01}, "lowest_empty_state_shares": {"Si": 0.0, "O": 0.38, "Hf": 0.01, "Tc": 0.59, "Yb": 0.02}, "threshold_shift_V": -0.725, "largest_force_left_eV_per_angstrom": 0.52, "dopants": {"Tc": {"effective_coordination_number": 3.9, "oxygen_bond_angstrom": 1.71, "share_of_its_oxygens_on_Si": 0.06, "share_of_its_oxygens_on_Hf": 0.31}, "Yb": {"effective_coordination_number": 5.64, "oxygen_bond_angstrom": 2.23, "share_of_its_oxygens_on_Si": 0.05, "share_of_its_oxygens_on_Hf": 0.82}}, "Si_O_Si_bridges": 45, "oxygens_on_one_Si": 6, "O_O_bonds": 0}, "structure_from_the_learned_potentials": {"cell_angstrom": [10.5, 10.5, 31.0], "elements": "Si O O O O Si Si O O O Si O Si O O Si Si O Si Si O O O O O O O Si O O Si O O O O O O O Si O Si Si O O Si O Si O O O O Si O O O O Si O O O Si O O Si O O Si O O Si Si Si O O O O Hf O O Hf Hf O O O O O Hf O O O O O Hf O O O Hf O O O O O O Hf O O Hf Hf Hf O O O O O Hf O O Hf Hf Hf O O Hf O O Hf O O O O Hf Hf O O Hf O Hf O Hf Hf O Hf Hf O Tc O O O O Yb O Yb O O Tc O O O O O Yb O O O Yb Tc O O O O Tc O", "tags": "1111101001001000110101010100110100111100100110101001001000011110010110111121112112111211121211222122111121221212211111122222212121221122221222221111111111111111111111111111", "positions_angstrom": [[8.367, 3.078, 12.643], [7.647, 9.184, 12.366], [2.093, 8.269, 11.299], [8.829, 2.931, 19.728], [8.259, 4.698, 12.839], [1.683, 9.349, 6.043], [9.25, 6.72, 9.73], [3.358, 4.165, 8.639], [4.925, 0.256, 5.8], [8.702, 8.008, 10.506], [9.61, 0.079, 6.227], [5.833, 0.377, 8.267], [2.802, 1.908, 11.756], [0.012, 7.313, 8.919], [5.95, 8.423, 5.471], [5.747, 9.278, 8.537], [7.73, 1.917, 10.047], [1.678, 2.822, 12.507], [7.364, 8.308, 6.315], [5.73, 1.926, 12.02], [2.105, 6.207, 7.886], [0.333, 4.946, 13.176], [8.967, 1.576, 6.049], [7.247, 1.588, 18.016], [4.511, 8.769, 7.592], [5.832, 9.026, 10.14], [7.072, 8.589, 7.898], [4.584, 9.181, 5.998], [7.776, 0.32, 10.346], [4.584, 0.866, 16.22], [1.116, 0.447, 8.348], [4.23, 2.34, 12.45], [8.209, 4.13, 6.739], [3.106, 8.949, 5.32], [9.393, 7.176, 12.91], [4.68, 4.692, 14.397], [6.213, 2.404, 10.506], [5.697, 0.306, 12.025], [8.014, 2.541, 6.971], [8.266, 6.064, 8.64], [9.082, 8.506, 12.015], [0.682, 6.831, 7.514], [0.907, 7.991, 6.436], [10.393, 9.484, 11.993], [6.744, 9.892, 11.206], [1.533, 2.036, 8.333], [8.746, 1.669, 18.581], [8.243, 2.182, 8.543], [1.718, 5.568, 10.547], [2.145, 10.183, 7.355], [6.48, 2.259, 6.563], [1.35, 9.728, 11.29], [10.131, 0.107, 7.785], [10.202, 5.732, 6.858], [6.909, 2.456, 13.03], [7.892, 6.78, 6.146], [8.597, 5.654, 7.09], [3.987, 2.076, 7.373], [8.492, 9.428, 5.908], [9.615, 5.61, 10.837], [0.617, 3.384, 13.64], [3.762, 6.538, 9.976], [8.708, 2.686, 11.092], [5.31, 1.259, 7.004], [0.48, 10.253, 5.349], [3.177, 2.105, 10.161], [3.064, 2.584, 8.571], [1.153, 10.265, 9.792], [5.218, 7.336, 14.298], [2.675, 5.5, 9.206], [2.675, 6.778, 11.19], [9.544, 5.624, 12.459], [0.144, 4.735, 18.076], [3.887, 5.529, 21.871], [1.971, 9.322, 23.866], [5.459, 7.478, 17.036], [7.262, 9.315, 20.333], [3.966, 9.57, 18.19], [8.97, 9.322, 23.865], [3.781, 9.517, 20.372], [5.796, 0.14, 17.849], [3.722, 8.995, 25.679], [6.822, 9.968, 15.937], [7.33, 7.919, 21.848], [2.443, 8.021, 19.855], [1.967, 1.349, 23.665], [1.07, 3.154, 17.222], [5.514, 0.377, 19.902], [3.41, 2.752, 21.28], [5.47, 4.07, 23.865], [0.098, 2.754, 21.73], [8.971, 4.074, 23.868], [9.108, 6.908, 21.586], [9.938, 1.993, 17.588], [3.72, 1.303, 25.619], [0.22, 6.555, 25.63], [3.722, 10.434, 24.148], [7.076, 9.273, 18.31], [7.221, 6.554, 25.624], [1.972, 4.073, 23.864], [3.74, 8.072, 21.972], [7.09, 5.41, 21.985], [3.684, 0.28, 22.011], [8.966, 1.498, 21.596], [0.223, 3.744, 25.678], [0.18, 5.431, 22.032], [5.47, 7.849, 25.255], [0.22, 10.436, 24.15], [3.309, 3.936, 19.612], [7.219, 3.744, 25.68], [6.539, 6.096, 19.441], [0.22, 8.997, 25.678], [8.968, 1.35, 23.668], [7.291, 2.742, 21.754], [5.443, 6.908, 21.66], [6.136, 4.809, 17.006], [7.375, 0.126, 21.944], [1.814, 1.504, 21.454], [0.171, 4.215, 20.296], [8.97, 7.85, 25.256], [8.972, 6.601, 23.671], [3.722, 6.553, 25.627], [5.47, 2.598, 25.254], [5.468, 1.349, 23.669], [0.22, 1.303, 25.621], [2.14, 6.807, 21.548], [7.219, 8.995, 25.679], [1.471, 2.79, 19.609], [5.468, 6.597, 23.671], [0.115, 0.191, 21.96], [8.971, 2.598, 25.254], [1.97, 7.851, 25.259], [2.681, 9.119, 15.822], [8.942, 8.129, 19.848], [0.221, 5.188, 24.156], [5.472, 9.32, 23.863], [3.722, 5.187, 24.154], [7.221, 1.302, 25.626], [7.242, 4.19, 20.406], [7.221, 5.185, 24.153], [1.969, 6.601, 23.674], [1.971, 2.598, 25.251], [7.222, 10.436, 24.152], [3.72, 3.744, 25.679], [5.574, 6.072, 17.954], [3.115, 6.35, 12.704], [1.066, 3.353, 15.199], [5.421, 3.626, 19.875], [0.668, 7.962, 18.037], [2.744, 7.816, 17.699], [3.028, 6.443, 15.723], [5.324, 1.804, 21.529], [8.287, 7.38, 16.669], [9.412, 9.935, 17.224], [2.94, 0.328, 15.967], [2.506, 0.975, 14.498], [2.981, 3.5, 17.719], [2.31, 0.35, 11.964], [8.986, 0.438, 19.73], [1.858, 1.019, 17.104], [0.367, 9.285, 19.853], [9.086, 9.141, 14.736], [3.911, 5.883, 18.522], [9.666, 2.603, 13.504], [9.608, 6.645, 18.199], [8.32, 9.116, 16.229], [5.47, 8.31, 20.198], [9.0, 5.498, 20.058], [2.025, 0.133, 20.024], [1.893, 5.329, 20.126], [3.988, 6.205, 14.303], [0.37, 7.92, 21.533]]}, "structure_after_r2SCAN": {"cell_angstrom": [10.5, 10.5, 31.0], "elements": "Si O O O O Si Si O O O Si O Si O O Si Si O Si Si O O O O O O O Si O O Si O O O O O O O Si O Si Si O O Si O Si O O O O Si O O O O Si O O O Si O O Si O O Si O O Si Si Si O O O O Hf O O Hf Hf O O O O O Hf O O O O O Hf O O O Hf O O O O O O Hf O O Hf Hf Hf O O O O O Hf O O Hf Hf Hf O O Hf O O Hf O O O O Hf Hf O O Hf O Hf O Hf Hf O Hf Hf O Tc O O O O Yb O Yb O O Tc O O O O O Yb O O O Yb Tc O O O O Tc O", "tags": "1111101001001000110101010100110100111100100110101001001000011110010110111121112112111211121211222122111121221212211111122222212121221122221222221111111111111111111111111111", "positions_angstrom": [[8.487, 3.007, 12.654], [7.676, 9.165, 12.37], [2.188, 8.279, 11.304], [9.499, 2.951, 19.333], [8.338, 4.626, 12.825], [1.683, 9.349, 6.043], [9.248, 6.718, 9.73], [3.358, 4.165, 8.639], [4.925, 0.256, 5.8], [8.709, 7.982, 10.541], [9.61, 0.079, 6.227], [5.833, 0.377, 8.267], [2.894, 1.879, 11.705], [0.012, 7.313, 8.919], [5.95, 8.423, 5.471], [5.747, 9.278, 8.537], [7.804, 1.887, 10.058], [1.754, 2.83, 12.351], [7.364, 8.308, 6.315], [5.823, 1.904, 12.032], [2.105, 6.207, 7.886], [0.417, 4.941, 13.099], [8.967, 1.576, 6.049], [7.857, 1.591, 17.67], [4.511, 8.769, 7.592], [5.842, 9.015, 10.139], [7.072, 8.589, 7.898], [4.584, 9.181, 5.998], [7.804, 0.285, 10.328], [5.142, 0.917, 15.906], [1.116, 0.447, 8.348], [4.316, 2.34, 12.395], [8.209, 4.13, 6.739], [3.106, 8.949, 5.32], [9.426, 7.12, 12.891], [4.935, 4.442, 13.933], [6.313, 2.412, 10.539], [5.74, 0.287, 12.021], [8.014, 2.541, 6.971], [8.266, 6.064, 8.64], [9.125, 8.49, 12.048], [0.682, 6.831, 7.514], [0.907, 7.991, 6.436], [10.448, 9.446, 11.899], [6.779, 9.859, 11.199], [1.533, 2.036, 8.333], [9.374, 1.681, 18.202], [8.243, 2.182, 8.543], [1.753, 5.606, 10.567], [2.145, 10.183, 7.355], [6.48, 2.259, 6.563], [1.411, 9.716, 11.263], [10.131, 0.107, 7.785], [10.202, 5.732, 6.858], [7.033, 2.365, 13.043], [7.892, 6.78, 6.146], [8.597, 5.654, 7.09], [3.987, 2.076, 7.373], [8.492, 9.428, 5.908], [9.626, 5.571, 10.797], [0.768, 3.391, 13.533], [3.802, 6.534, 9.925], [8.828, 2.597, 11.103], [5.31, 1.259, 7.004], [0.48, 10.253, 5.349], [3.257, 2.049, 10.115], [3.064, 2.584, 8.571], [1.211, 10.252, 9.771], [5.773, 6.994, 13.878], [2.675, 5.5, 9.206], [2.757, 6.8, 11.163], [9.593, 5.58, 12.42], [0.718, 4.776, 17.784], [4.497, 5.556, 21.496], [2.622, 9.346, 23.457], [6.108, 7.43, 16.439], [7.869, 9.31, 19.939], [4.616, 9.549, 17.812], [9.621, 9.346, 23.455], [4.438, 9.515, 19.969], [6.425, 0.125, 17.445], [4.372, 9.02, 25.269], [7.325, 10.004, 15.572], [7.939, 7.942, 21.465], [3.048, 8.067, 19.495], [2.618, 1.373, 23.255], [1.672, 3.2, 16.976], [6.176, 0.315, 19.53], [4.105, 2.754, 20.818], [6.121, 4.094, 23.455], [0.762, 2.766, 21.338], [9.622, 4.098, 23.458], [9.742, 6.959, 21.22], [10.56, 2.005, 17.212], [4.371, 1.327, 25.209], [0.87, 6.579, 25.22], [4.373, 10.458, 23.739], [7.724, 9.275, 17.897], [7.872, 6.578, 25.215], [2.623, 4.097, 23.454], [4.384, 8.113, 21.573], [7.664, 5.453, 21.501], [4.357, 0.294, 21.612], [9.625, 1.518, 21.194], [0.874, 3.768, 25.268], [0.876, 5.48, 21.659], [6.121, 7.873, 24.845], [0.87, 10.46, 23.74], [3.996, 4.038, 19.229], [7.87, 3.768, 25.27], [7.722, 5.888, 18.27], [0.871, 9.021, 25.268], [9.619, 1.374, 23.258], [7.948, 2.77, 21.304], [6.036, 6.941, 21.293], [6.29, 4.731, 16.225], [8.032, 0.146, 21.541], [2.492, 1.534, 21.049], [0.841, 4.261, 19.938], [9.621, 7.874, 24.846], [9.623, 6.625, 23.261], [4.373, 6.577, 25.217], [6.121, 2.622, 24.845], [6.119, 1.373, 23.259], [0.871, 1.327, 25.212], [2.755, 6.838, 21.162], [7.87, 9.019, 25.27], [2.13, 2.846, 19.218], [6.119, 6.621, 23.262], [0.775, 0.214, 21.548], [9.622, 2.622, 24.844], [2.62, 7.875, 24.849], [3.189, 9.15, 15.572], [9.556, 8.155, 19.498], [0.872, 5.212, 23.746], [6.122, 9.344, 23.453], [4.372, 5.211, 23.744], [7.872, 1.326, 25.216], [7.925, 4.222, 19.965], [7.872, 5.21, 23.743], [2.62, 6.625, 23.264], [2.622, 2.622, 24.841], [7.873, 10.46, 23.742], [4.371, 3.768, 25.269], [6.256, 6.004, 17.305], [3.316, 6.376, 12.641], [1.432, 3.387, 14.998], [6.092, 3.789, 19.433], [1.222, 7.957, 17.712], [3.298, 7.785, 17.378], [3.667, 6.327, 15.527], [6.001, 1.797, 21.13], [8.943, 7.46, 16.183], [9.985, 10.029, 16.741], [3.492, 0.357, 15.746], [2.967, 1.04, 14.33], [3.601, 3.694, 17.352], [2.373, 0.335, 11.941], [9.632, 0.453, 19.341], [2.518, 1.084, 16.95], [1.006, 9.307, 19.504], [9.526, 9.26, 14.264], [4.771, 5.986, 18.286], [9.813, 2.594, 13.513], [10.092, 6.662, 17.851], [8.87, 9.19, 15.806], [6.137, 8.192, 19.724], [9.679, 5.52, 19.782], [2.701, 0.148, 19.653], [2.551, 5.388, 19.727], [4.435, 6.025, 14.01], [1.001, 7.954, 21.171]]}, "run_times": ["melt and quench of 2 cells with the learned potential PET-MAD, 64 runs (172 atoms): 3,918 to 6,129 s each on 4 vCPUs (AMD EPYC).", "r²SCAN relaxation in VASP, 125 runs (172 atoms): 1,512 to 23,569 s each on 16 vCPUs (AMD EPYC, Intel Xeon).", "HSE06 single point in VASP, 4 runs (172 atoms): 1,584 to 2,868 s each on 16 vCPUs (AMD EPYC).", "r²SCAN relaxation in VASP, with no result as it passed its time limit, 2 runs: 24,004 s each on 16 vCPUs (AMD EPYC)."]}